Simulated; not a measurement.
{"formula": "TiSiTe3", "space_group": "R-3", "property": "lattice thermal conductivity", "of": {"temperature_K": 300}, "method": {"name": "harmonic phonons by finite displacements in r²SCAN+rVV10", "program": "The DFT code for the forces and phonopy 4.13 for the interpolation, with our own scripts for the force constants and sums"}, "notes": ["Its magnetic state has less symmetry than its space group, as has any distortion that comes with it, which can split modes, and where it makes two kinds of one named point, the softer is listed.", "Wavevectors q are in the reciprocal axes of the conventional cell.", "The values leave out spin–orbit coupling.", "The remaining notes are on the crystal's structure and ground state.", "Without a U, the gap in r²SCAN+rVV10 of a compound with moments on an open d shell can be several times too narrow.", "r²SCAN+rVV10 can choose the wrong magnetic order, or give one to a crystal that really has none."], "caution": "Some of these results are doubtful; see the notes after them.", "structure": {"cell": {"a": 6.86, "c": 21.079}, "sites": [["Ti", "6c", 0, 0, 0.1662], ["Si", "6c", 0, 0, 0.4458], ["Te", "18f", 0.0011, 0.3542, 0.4147]], "relaxed_in": "r²SCAN+rVV10", "starting_structure": "a calculated one from the Alexandria database"}, "values": {"conductivity_W_per_m_K": null}, "ground_state": {"method": "r²SCAN+rVV10", "program": "dft", "energy_above_hull_meV_per_atom": 31, "magnetic_order": "antiferromagnetic", "kind_of_order_is_decided_in_this_method": false}, "notes_on_the_results": {"notes": ["No conductivity was calculated, since the Boltzmann equation needs every phonon to be real.", "Harmonic force constants are symmetric, but those from this crystal's frozen waves depart from that by up to 7.3 eV/Å², where under 0.01 is usual. So the waves' forces are unsound, perhaps because the electrons didn't keep one state as the atoms moved, and they don't show whether the crystal would distort. None of the spectrum's numbers counts as a value.", "There are imaginary modes at 4 of the 8 wavevectors that were calculated. The lowest calculated mode is 611i cm⁻¹ at q = (0, 1/2, 1). It has 76% of its kinetic energy on Ti and 16% on Te, and moves the atoms mostly perpendicular to c. Ti moves furthest.", "In a magnet with a gap, an imaginary mode of over half the spectrum's highest frequency may mean that the electrons' calculated state is itself unstable, or nearly so, to another order of charges or orbitals. Its size may then be far off, and it needn't show that the real crystal distorts.", "The remaining notes are on the crystal's structure and ground state.", "The magnetic order is undecided, since the states that were compared may fill their orbitals differently.", "In its magnetic order, a distortion strains the crystal by up to 0.7% and shifts atoms by up to 0.06 Å, which is averaged out in the structure that is given."], "on_the_method": {"known_error": "This calculation's forces are unsound, so the errors that the method had in our tests don't apply to it."}}, "run_times": {"this_property": ["r²SCAN+rVV10 single point, 145 runs (spin-polarised): from 73 s (20 atoms, 108 k-points) to 13 min (40 atoms, 54 k-points) on 16 vCPUs (AMD EPYC), summing to 17 h.", "PBEsol+U single point, 6 runs (20 atoms, spin-polarised): from 32 s (12 k-points, light settings) to 2.0 min (18 k-points) on 4 vCPUs (AMD EPYC), summing to 6.2 min.", "PBEsol+U search for the lowest filling of the orbitals, 3 runs (20 atoms, 8 k-points, spin-polarised, light settings): 61 s to 8.2 min each on 4 vCPUs (AMD EPYC), summing to 12 min.", "PBEsol+U relaxation, 4 runs (20 atoms, spin-polarised): from 25 s (18 k-points, 2 steps) to 2.8 min (72 k-points, 4 steps) on 16 vCPUs (AMD EPYC), summing to 4.4 min.", "PBEsol+U single point with band energies, 2 runs (20 atoms, 72 k-points, spin-polarised): 67 s (bands at 23 k-points) and 2.0 min (bands at 95 k-points) on 16 vCPUs (AMD EPYC).", "PBEsol+U DFPT permittivity and Born charges with their ground state (20 atoms, 48 k-points, spin-polarised): 48 min on 32 vCPUs (Intel Xeon).", "phonopy, phonon spectrum and thermal properties from given force constants (10 atoms): 2 s on 4 vCPUs (AMD EPYC).", "phonopy, phonon density of states from given force constants (10 atoms): 2 s on 4 vCPUs (AMD EPYC).", "Together these used 309 vCPU-hours."]}}